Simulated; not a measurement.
{"formula": "Mg4Ir7As6", "space_group": "Im-3m", "property": "electron–phonon coupling and superconductivity", "method": {"name": "Harmonic phonons and their coupling to the electrons by linear response in PBEsol, with spin–orbit coupling, and then the isotropic Eliashberg equations, with an assumed μ* of 0.13, the conventional value (arXiv:cond-mat/9604124), which we take at the phonons' root mean square energy", "program": "dft", "known_error": "In our tests on 11 heavy superconductors it gave 0.4 to 3.4 times the measured transition temperatures, and typically 0.8 times."}, "notes": ["The mesh of phonons stands for a supercell 14 Å wide. The electrons' smearing of 0.4 eV, with which the phonons were calculated, can hide a weak charge-density wave. For the sums over the Fermi surface, the phonons and their coupling were interpolated onto a much denser mesh.", "The anisotropic transition temperature is from equations that let the gap vary over the Fermi surface, and follow the density of states away from the Fermi level.", "A transition temperature of zero means that none was found down to 0.1 K.", "Our own script gets the gap at 0 K, which is Δ and not 2Δ, from the isotropic transition by Mitrović's fit, the coherence length from that gap, and the penetration depth from λ and the plasma energy, as means over directions for a crystal without defects.", "It's in PBEsol since we don't run r²SCAN's linear response with spin–orbit coupling."], "caution": "Some of these results are doubtful; see the notes after them.", "structure": {"cell": {"a": 8.116}, "sites": [["Mg", "8c", 0.25, 0.25, 0.25], ["Ir", "2a", 0, 0, 0], ["Ir", "12d", 0.25, 0, 0.5], ["As", "12e", 0.3145, 0, 0]], "relaxed_in": "r²SCAN", "starting_structure": "a measured one from the Crystallography Open Database"}, "values": {"electron_phonon_coupling_lambda": 0.36, "lambda_by_the_element_that_moves": {"Mg": 0.04, "Ir": 0.24, "As": 0.08}, "three_lowest_branches_share_of_lambda_percent": 15, "most_strongly_coupled_share_of_the_zone_that_gives_half_of_lambda_percent": 43, "superconducting_temperature_K": 0.1, "superconducting_temperature_at_other_mu_star_K": {"0.10": 0.3, "0.16": 0}, "superconducting_temperature_anisotropic_K": 0.0, "superconducting_temperature_by_mcmillans_formula_K": 0.12, "superconducting_temperature_by_allen_and_dynes_formula_K": 0.12, "superconducting_gap_meV": 0.015, "london_penetration_depth_nm": 100, "coherence_length_nm": 3600, "sommerfeld_coefficient_with_phonon_enhancement_mJ_per_K2_per_mol_of_formula_units": 13, "states_of_both_spins_at_fermi_level_per_eV_per_atom": 0.23, "plasma_energy_eV": 2.2, "root_mean_square_fermi_speed_1e6_m_per_s": 0.36, "coupling_weighted_logarithmic_mean_phonon_energy_meV": 13, "coupling_weighted_root_mean_square_phonon_energy_meV": 16, "lambda_times_mean_square_phonon_energy_meV2": 95, "phonon_energy_below_which_half_of_lambda_lies_meV": 13, "highest_phonon_energy_meV": 37}, "ground_state": {"method": "r²SCAN", "program": "dft", "energy_above_hull_meV_per_atom": 6, "magnetic_order": "none"}, "notes_on_the_results": {"notes": ["The values aren't for the structure given, but for the one to which it relaxes again in PBEsol without spin–orbit coupling, where its volume is 1.0% smaller.", "The density of states is averaged over much less than 0.1 eV, and a mean over that range differs from it.", "With an eighth of the points on the mesh for the Fermi surface, λ comes out 1% higher, and the transition within 0.1 K. The full mesh's density of states is within 3% of the converged one. The phonons' own mesh wasn't refined."]}, "run_times": {"this_property": ["PBEsol single point, 2 runs (17 atoms): 8 s (32 k-points) and 14 s (7×7×7 k-mesh) on 4 vCPUs (AMD EPYC).", "PBEsol relaxation (17 atoms, 6×6×6 k-mesh, 5 steps): 21 s on 4 vCPUs (AMD EPYC).", "PBEsol+SOC DFPT electron–phonon coupling with its ground state, Boltzmann resistivity and Eliashberg equations (17 atoms, 4×4×4 k-mesh, 2×2×2 q-mesh, 12×12×12 fine k- and q-mesh): 79 min on 60 vCPUs (Intel Xeon).", "Together these used 80 vCPU-hours."]}}